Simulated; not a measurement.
{"formula": "BiAl2Te4", "space_group": "P4/nnc", "property": "spin–orbit splittings at the band edges", "method": {"name": "r²SCAN with spin–orbit coupling", "program": "dft", "known_error": "In our tests on 11 semiconductors with no atom heavier than tellurium, r²SCAN's split-off energies were typically 5% under the measured ones (in Carrier and Wei, arXiv:cond-mat/0403409), while its gaps are usually too narrow, and its spin splittings have had only one test against measurement (Sakano et al., arXiv:1205.3005)."}, "notes": ["The bands, and so the gap, were made self-consistent with spin–orbit coupling, with no atom moved.", "The crystal has an inversion, which with time reversal keeps every level twofold, so no band's spins are split.", "Coordinates of k are in the reciprocal axes of the conventional cell.", "The remaining notes are on the crystal's structure and ground state.", "Without spin–orbit coupling, the gap in r²SCAN+rVV10 of a compound of Pb, Bi or Po can be far wider than the real one, as it is in PbTe and Bi₂Te₃.", "With spin–orbit coupling a gap in r²SCAN+rVV10 is usually too narrow, so it needn't be nearer the real one than the gap without."], "caution": "The crystal's structure or ground state is in some doubt; see the notes after the results.", "values": {"r²SCAN_gap_without_the_coupling_eV": 1.85, "r²SCAN_gap_with_the_coupling_eV": 1.08, "valence_top_at": "near k = (0.5, 0.5, 0.08)", "conduction_bottom_at": "near k = (0.08, 0.08, 0.5)", "valence_spin_splitting_meV": 0, "valence_spin_splitting_coefficient_α_eV_Å": 0, "conduction_spin_splitting_meV": 0, "conduction_spin_splitting_coefficient_α_eV_Å": 0}, "structure": {"origin_choice": 2, "cell": {"a": 8.326, "c": 13.479}, "sites": [["Bi", "4e", 0.25, 0.25, 0.1327], ["Al", "4c", 0.25, 0.75, 0.75], ["Al", "4d", 0.25, 0.75, 0], ["Te", "16k", 0.0706, 0.5853, 0.1254]], "relaxed_in": "r²SCAN+rVV10", "starting_structure": "a guess, made by putting other elements into another crystal's structure, and relaxing or resizing it with learned potentials"}, "ground_state": {"method": "r²SCAN+rVV10", "program": "dft", "energy_above_hull_meV_per_atom": 0, "magnetic_order": "none"}, "notes_on_the_results": {"notes": ["Without the coupling, neither edge is a threefold level that lies clear of the other bands, so no split-off energy is given.", "The remaining notes are on the crystal's structure and ground state.", "The ground state's band edges weren't searched for again with spin–orbit coupling, so its gap with that may be too wide."]}, "run_times": {"this_property": ["r²SCAN single point (28 atoms, 18 k-points): 13 s on 4 vCPUs (AMD EPYC).", "r²SCAN single point (28 atoms, 75 k-points): 13 s on 16 vCPUs (AMD EPYC).", "r²SCAN single point with band energies, 4 runs (28 atoms, 18 k-points): from 32 s (bands at 47 k-points) to 44 s (bands at 57 k-points) on 16 vCPUs (AMD EPYC), summing to 2.6 min.", "r²SCAN+SOC single point with band energies (28 atoms, 18 k-points, with a search for the band edges over many further k-points): 34 s on 16 vCPUs (AMD EPYC).", "Together these used 55 vCPU-minutes."]}}